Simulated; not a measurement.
{"formula": "Ti3Rh2Ir", "space_group": "P4/mmm", "property": "plasma frequency and Fermi velocity", "method": {"name": "r²SCAN", "program": "The DFT code and BoltzTraP2 26.3.1", "known_error": "In our tests on 28 metals, its plasma frequencies missed the measured ones by 13% in the median and were mostly too high, most of all in the magnets Fe and FeSn, at 1.7 and 2.6 times the measured."}, "notes": ["BoltzTraP2 interpolated the bands from 1932 irreducible k-points. The sums over the Fermi surface are at 300 K, without spin–orbit coupling. The plasma frequency is Drude's, unscreened. All electrons are taken to have one mean free path λ, which isn't calculated. Correlations that make electrons heavier are left out.", "These are the figures of the magnetic order that is given, and can change much with that order."], "caution": "The crystal's structure or ground state is in some doubt; see the notes after the results.", "structure": {"cell": {"a": 2.939, "c": 10.27}, "sites": [["Ti", "1a", 0, 0, 0], ["Ti", "2g", 0, 0, 0.3331], ["Rh", "2h", 0.5, 0.5, 0.1734], ["Ir", "1d", 0.5, 0.5, 0.5]], "relaxed_in": "r²SCAN", "starting_structure": "a calculated one from the Alexandria database"}, "values": {"plasma_frequency_eV": 4.0, "rms_fermi_velocity_1e5_m_per_s": 3.64, "resistivity_times_mean_free_path_1e-16_ohm_m2": 12.7, "lowest_plasma_frequency_eV": 3.15, "highest_plasma_frequency_eV": 4.36, "resistivity_times_mean_free_path_along_best_axis_1e-16_ohm_m2": 10.7, "resistivity_times_mean_free_path_along_worst_axis_1e-16_ohm_m2": 20.3}, "ground_state": {"method": "r²SCAN", "program": "dft", "energy_above_hull_meV_per_atom": 24, "magnetic_order": "antiferromagnetic", "kind_of_order_is_decided_in_this_method": false}, "notes_on_the_results": {"notes": ["The plasma frequency is 4.36 eV in the ab plane and 3.15 along c, with a root mean square of 4.00. On their own k-mesh, these sums have 0.69 states per eV and atom at the Fermi level.", "The resistivity times λ is 10.7 × 10⁻¹⁶ Ω m² in the ab plane and 20.3 along c, with a harmonic mean of 12.7.", "The remaining notes are on the crystal's structure and ground state.", "The magnetic order is undecided, since the lowest states are too close to rank with confidence. DFT often gives a metal weak moments that the real one lacks, so this one's may not be real."]}, "run_times": {"this_property": ["r²SCAN single point with band energies, 14 runs (12 atoms, 576 k-points, spin-polarised): from 19 s (bands at 63 k-points) to 50 s (bands at 320 k-points) on 16 vCPUs (AMD EPYC), summing to 8.6 min.", "BoltzTraP2, band interpolation and Boltzmann transport, 5 runs (12 atoms): from 9 s (32 bands, 63 irreducible k-points) to 50 s (32 bands, 1,932 irreducible k-points) on 4 vCPUs (AMD EPYC), summing to 1.8 min.", "Together these used 2.4 vCPU-hours."]}}